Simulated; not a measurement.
{"formula": "Ca6Ge2O", "space_group": "Fm-3m", "property": "Seebeck coefficient against doping and temperature", "of": {"carriers": "holes"}, "method": {"name": "Boltzmann equation at a constant relaxation time, on HSE06's bands with spin–orbit coupling, as our own script fitted them to its levels and r²SCAN's", "program": "The DFT code and BoltzTraP2 26.3.1", "known_error": "In our tests on 16 doped crystals with gaps under 1 eV in r²SCAN, it missed 66 measured coefficients by 20 μV/K in the median, and nine in ten by under 70."}, "notes": ["BoltzTraP2 interpolated the bands from 99 k-points that symmetry leaves distinct, and misses further points near the edges by about 2 meV.", "Each mass is that of one parabolic band with as many holes and the same conductivity or Seebeck coefficient. Those are of the holes alone, and count the undoped crystal's own among them.", "While one sign of carrier conducts, the coefficient depends on how the relaxation time changes with energy, and not on its length. The second set of values has scattering in proportion to the density of states, which in doped crystals missed measurements by more, nearly always falling short, and sometimes had the wrong sign.", "Doping only moves the Fermi level in the static crystal's bands, which is crude at 10²¹ per cm³. Phonon drag and polarons are left out, and whether the crystal can be so doped or so heated isn't calculated."], "caution": "Some of these results are doubtful; see the notes after them.", "structure": {"cell": {"a": 9.562}, "sites": [["Ca", "24e", 0.2461, 0, 0], ["Ge", "8c", 0.25, 0.25, 0.25], ["O", "4a", 0, 0, 0]], "relaxed_in": "r²SCAN", "starting_structure": "a calculated one from the Materials Project"}, "values": {"net_doping_per_cm3": [1e+18, 1e+19, 1e+20, 1e+21], "seebeck_coefficient_microvolt_per_K": {"300 K": [607, 409, 220, 87], "600 K": [697, 525, 330, 157], "900 K": [-254, 447, 387, 201]}, "seebeck_coefficient_with_scattering_by_density_of_states_microvolt_per_K": {"300 K": [534, 337, 148, 4], "600 K": [291, 444, 254, 94], "900 K": [-450, -265, 307, 164]}, "conductivity_over_relaxation_time_1e18_per_ohm_m_s": {"300 K": [0.032, 0.32, 2.9, 17], "600 K": [0.018, 0.18, 1.7, 14], "900 K": [0.11, 0.15, 1.3, 12]}, "undoped_seebeck_coefficient_microvolt_per_K": {"600 K": -502, "900 K": -353}, "undoped_seebeck_coefficient_with_scattering_by_density_of_states_microvolt_per_K": {"600 K": -654, "900 K": -428}, "undoped_conductivity_over_relaxation_time_1e18_per_ohm_m_s": {"600 K": 0.0067, "900 K": 0.15}, "undoped_carriers_of_each_sign_per_cm3": {"600 K": 4.9e+16, "900 K": 1.3e+18}, "fermi_level_below_the_valence_band_top_eV": {"300 K": [-0.12, -0.06, 0.0, 0.09], "600 K": [-0.32, -0.2, -0.08, 0.06], "900 K": [-0.49, -0.36, -0.18, 0.01]}, "conductivity_mass_in_electron_masses": {"300 K": [0.87, 0.88, 0.96, 1.7], "600 K": [1.6, 1.6, 1.6, 2.1], "900 K": [2.1, 2.1, 2.1, 2.4]}, "seebeck_mass_in_electron_masses": {"300 K": [2.4, 2.4, 2.5, 3.1], "600 K": [3.0, 3.0, 3.0, 3.3], "900 K": [3.1, 3.2, 3.2, 3.2]}, "highest_power_factor_over_relaxation_time_1e10_W_per_m_K2_s": {"300 K": 15, "600 K": 34, "900 K": 48}, "doping_at_that_power_factor_per_cm3": {"300 K": 2e+20, "600 K": 9e+20, "900 K": 1e+21}, "seebeck_coefficient_at_that_power_factor_microvolt_per_K": {"300 K": 162, "600 K": 162, "900 K": 201}, "gap_of_these_bands_eV": 0.79}, "ground_state": {"method": "r²SCAN", "program": "dft", "energy_above_hull_meV_per_atom": 90, "magnetic_order": "none"}, "notes_on_the_results": {"notes": ["The bands are r²SCAN's, corrected by a fit to HSE06's own levels at 48 k-points. Near the edges the fit misses a point that is left out of it by about 4 meV, on average.", "The bands have a gap of 0.79 eV, against a gap of 0.54 eV in r²SCAN with spin–orbit coupling. HSE06 was made self-consistent on a thin k-mesh, which can widen a narrow gap by about 0.05 eV.", "Within 0.3 eV of their top, the valence bands have maxima at a point near k = (0.13, 0.13, 0.13) (8 valleys) and at Γ (one valley, 0.15 eV lower). Here k is in the reciprocal axes of the conventional cell. Valleys with a barrier of under 15 meV between them count as one.", "The undoped crystal's own electrons and holes change the coefficient by 10 μV/K or more up to 10¹⁸ per cm³ at 600 K and up to 10¹⁹ at 900 K, and the second set's often at heavier doping and lower temperature too. Those values, of which some even have their sign reversed, hang on the gap, and on giving electrons and holes the same relaxation time.", "The undoped values hang on the gap, and the coefficient above all on the assumption that electrons and holes have the same relaxation time. At 600 K they hold only for a perfect crystal, since a real one's defects can outnumber so few carriers. At 300 K the gap is too wide for the sums to give them.", "The highest power factor is sought among the dopings of 10¹⁷ to 10²¹ per cm³ that give the coefficient the carriers' own sign, and leave the Fermi level within 0.5 eV of the gap. At 900 K it is still rising at one of those limits.", "The remaining notes are on the crystal's structure and ground state.", "Another structure of this formula, one from Alexandria in space group P2_1/c, lies 25 meV per atom below the crystal.", "At its size, the gap in r²SCAN is typically 20 to 40% too narrow, by our tests, and can be under half the real one."]}, "run_times": {"this_property": ["r²SCAN+SOC single point with band energies, 4 runs (9 atoms, 5×5×5 k-mesh): from 9 s (bands at 16 k-points) to 19 s (bands at 30 k-points) on 16 vCPUs, summing to 60 s.", "r²SCAN+SOC single point with band energies, 2 runs (9 atoms, 5×5×5 k-mesh): 14 s (bands at 3 k-points) and 25 s (bands at 4 k-points) on 4 vCPUs (Intel Xeon).", "Gaussian-process model of a hybrid's correction to the bands, 3 runs: 1 to 2 s each on 4 vCPUs (Intel Xeon), summing to 4 s.", "HSE06+SOC single point with band energies, 2 runs (9 atoms, 16 k-points, light settings): 48 s (bands at 25 k-points) and 95 s (bands at 20 k-points) on 16 vCPUs.", "BoltzTraP2, band interpolation and Boltzmann transport (9 atoms, 12 bands, 99 irreducible k-points): 7 s on 4 vCPUs (Intel Xeon).", "BoltzTraP2, band interpolation and search for valleys (9 atoms, 12 bands, 99 irreducible k-points): 8 s on 4 vCPUs (Intel Xeon).", "Together these used 58 vCPU-minutes."]}}